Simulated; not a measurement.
{"formula": "HfO2", "space_group": "P2_1/c", "property": "relaxed structure and ground state", "method": {"name": "r²SCAN+D3", "program": "dft", "in_general": "The crystal is relaxed with density functional theory in a plane-wave PAW code, using r²SCAN+D3, with spin. That is r²SCAN, a meta-GGA functional, with the D3(BJ) correction for dispersion forces. DFT starts from a learned potential's guess (PET-MAD or PET-OMat) where that lies near the starting structure, and from the starting structure too where the guess goes far. A few collinear magnetic orders are tried wherever a moment survives, and the relaxation keeps the starting symmetry unless such an order lowers it. All this is at 0 K, for perfectly ordered crystals, without zero-point energy, spin–orbit coupling or a Hubbard U. D3 adds an attraction between pairs of atoms, whose strength goes by their elements and their numbers of neighbours. It is used with Becke–Johnson damping and without its three-body term. D4 has one, but its pair terms differ too, since they depend on charges and have other fitted numbers. In the binding between layers, chains or molecules, that difference outweighed the triples in about half of 38 crystals that we compared. For some elements the pairs' strength can change abruptly with the number of neighbours, which put steps of up to 75 meV per atom in the energies of their measured crystals as we scaled the cells. Such steps turned up with Cr, Mn, Fe, Co, Ni, Ge, Mo, Tc, Ru, Pd, In, Sn, W, Re, Tl and Pb, though seldom with some of them."}, "values": {"volume_Å3_per_atom": 11.44, "density_g_per_cm3": 10.18, "formation_energy_eV_per_atom": -3.837, "band_gap_eV": 4.61, "least_direct_gap_eV": 4.68, "magnetic_order": "none"}, "structure": {"cell": {"a": 5.097, "b": 5.18, "c": 5.27, "beta": 99.36}, "sites": [["Hf", "4e", 0.2234, 0.0416, 0.2918], ["O", "4e", 0.0529, 0.7418, 0.5202], ["O", "4e", 0.4277, 0.1617, 0.6599]], "relaxed_in": "r²SCAN+D3", "starting_structure": "a measured one from the Crystallography Open Database", "before_relaxation": {"space_group": "P2_1/c", "cell": {"a": 5.118, "b": 5.186, "c": 5.284, "beta": 99.35}, "sites": [["Hf", "4e", 0.2245, 0.0397, 0.292], ["O", "4e", 0.0513, 0.7419, 0.5199], ["O", "4e", 0.4258, 0.1684, 0.6533]]}}, "measured": ["Measured at an unlisted temperature: a = 5.118 Å, b = 5.186 Å, c = 5.284 Å and β = 99.35° (Journal of Solid State Chemistry 179, 512, 2006; COD 1528988). The relaxed volume is 0.8% smaller. In the measured cell, the relaxed fractional coordinates put every atom within 0.05 Å of its measured place."], "notes_on_the_results": {"notes": ["Relaxed HfO₂: space group P2_1/c, 12 atoms in the primitive cell, 11.44 Å³ per atom, 10.18 g/cm³", "Neighbours: Hf has 7 O at 2.04 to 2.24 Å. O1 has 4 Hf at 2.13 to 2.24 Å. O2 has 3 Hf (1 at 2.04, 1 at 2.05 and 1 at 2.14 Å). The shortest Hf–Hf distance is 3.31 Å.", "Formation energy: −3.837 eV per atom, from hcp Hf (space group P6_3/mmc) and O₂ molecules.", "Magnetism: no moments survive from a start with parallel spins.", "Band gap (r²SCAN+D3): 4.61 eV, indirect, from Γ to the zone-boundary point k = (0.5, 0, 0). The least direct gap is 4.68 eV, at a point near k = (0.45, 0, 0.13). Here k is in the reciprocal axes of the conventional cell."]}, "run_times": {"this_calculation": ["r²SCAN+D3 single point, 2 runs (12 atoms): 24 s (280 k-points) and 34 s (72 k-points, spin-polarised) on 4 vCPUs (Intel Xeon).", "r²SCAN+D3 relaxation (12 atoms, 72 k-points, 8 steps): 83 s on 4 vCPUs (Intel Xeon).", "r²SCAN+D3 single point with band energies (12 atoms, 72 k-points, bands at 147 k-points): 7 s on 16 vCPUs (AMD EPYC).", "r²SCAN+D3 single point with band energies, 3 runs (12 atoms, 72 k-points): from 10 s (bands at 10 k-points) to 12 s (bands at 21 k-points) on 4 vCPUs (Intel Xeon), summing to 32 s.", "s-dftd3, D3 dispersion energies at several volumes (12 atoms): 1 s on 4 vCPUs (AMD EPYC).", "Together these used 13 vCPU-minutes."]}}